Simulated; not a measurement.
{"formula": "LaMn4S8", "space_group": "R-3m", "property": "plasma frequency and Fermi velocity", "method": {"name": "r²SCAN", "program": "The DFT code and BoltzTraP2 26.3.1", "known_error": "In our tests on 28 metals, its plasma frequencies missed the measured ones by 13% in the median and were mostly too high, most of all in the magnets Fe and FeSn, at 1.7 and 2.6 times the measured."}, "notes": ["BoltzTraP2 interpolated the bands from 94 irreducible k-points. The sums over the Fermi surface are at 300 K, without spin–orbit coupling. The plasma frequency is Drude's, unscreened. All electrons are taken to have one mean free path λ, which isn't calculated. Correlations that make electrons heavier are left out.", "These are the figures of the magnetic order that is given, and can change much with that order.", "The remaining notes are on the crystal's structure and ground state.", "Without a U, r²SCAN can turn an insulating sulfide or selenide with moments into a metal, as r²SCAN did GaV₄S₈ in our tests, though most such metals had no gap in HSE06 either.", "r²SCAN can give a metal moments that are too large, or that the real one lacks, and can choose the wrong order."], "caution": "The crystal's structure or ground state is in some doubt; see the notes after the results.", "values": {"plasma_frequency_eV": 1.89, "rms_fermi_velocity_1e5_m_per_s": 2.4, "resistivity_times_mean_free_path_1e-16_ohm_m2": 35.3, "lowest_plasma_frequency_eV": 1.1, "highest_plasma_frequency_eV": 2.18, "resistivity_times_mean_free_path_along_best_axis_1e-16_ohm_m2": 27.2, "resistivity_times_mean_free_path_along_worst_axis_1e-16_ohm_m2": 87.1, "spin_polarisation_of_current_percent": 82}, "structure": {"cell": {"a": 7.027, "c": 20.413}, "sites": [["La", "3a", 0, 0, 0], ["Mn", "3b", 0, 0, 0.5], ["Mn", "9d", 0.5, 0, 0.5], ["S", "6c", 0, 0, 0.2303], ["S", "18h", 0.1623, 0.8377, 0.1016]], "relaxed_in": "r²SCAN", "starting_structure": "a calculated one from the Alexandria database"}, "ground_state": {"method": "r²SCAN", "program": "dft", "energy_above_hull_meV_per_atom": 85, "magnetic_order": "ferrimagnetic", "kind_of_order_is_decided_in_this_method": false}, "notes_on_the_results": {"notes": ["The plasma frequency is 2.18 eV in the ab plane and 1.10 along c, with a root mean square of 1.89.", "The resistivity times λ is 27.2 × 10⁻¹⁶ Ω m² in the ab plane and 87.1 along c, with a harmonic mean of 35.3.", "The mean plasma frequency is 1.80 eV for the majority spin and 0.57 eV for the minority spin, which add in squares. In these sums the two spins have 0.48 and 0.05 states per eV and atom, with root-mean-square velocities of 2.40 and 2.46 × 10⁵ m/s. With one relaxation time, the current's spin polarisation is 82%, in favour of the majority spin.", "The remaining notes are on the crystal's structure and ground state.", "The magnetic order is undecided, since the lowest states are too close to rank with confidence.", "The Mn ions lie on a symmetry axis and, by a rough count from the net moment, may have their d level partly filled, and no run started from a Jahn–Teller distortion that alternates from ion to ion. So r²SCAN could have missed a gap that needs such a distortion, or an order of the orbitals or charges."]}, "run_times": {"this_property": ["r²SCAN single point with band energies, 3 runs (13 atoms, 400 k-points, spin-polarised): from 12 s (bands at 40 k-points) to 92 s (bands at 320 k-points) on 16 vCPUs, summing to 2.0 min.", "BoltzTraP2, band interpolation and Boltzmann transport, 2 runs (13 atoms, 10 bands): 3 s (40 irreducible k-points) and 4 s (94 irreducible k-points) on 4 vCPUs (AMD EPYC).", "Together these used 33 vCPU-minutes."]}}